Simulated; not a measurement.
{"formula": "RbAgMnBr6", "space_group": "P312", "property": "refractive index and optical absorption", "method": {"name": "r²SCAN+U+rVV10 by independent particles, moved to HSE06's gap, without excitons, local fields, phonons or spin–orbit coupling", "program": "dft", "known_error": "We have no test on magnets, and in our tests on 54 other crystals with direct gaps over 1.2 eV, it missed the refractive index measured below the gap by 3% on average."}, "notes": ["HSE06 can hold up moments and open a false gap in a compound that is really a metal, as many with one d electron or a mixed valence are.", "The onsets share the error of HSE06's gap. In our tests on 44 magnetic insulators of 3d metals, HSE06 missed the measured gap, mostly an edge of absorption, by 0.7 eV on average, and was usually too wide.", "Coordinates of k are in the reciprocal axes of the conventional cell.", "The remaining notes are on the crystal's structure and ground state.", "r²SCAN+U+rVV10 can choose the wrong magnetic order, or give one to a crystal that really has none."], "caution": "Some of these results are doubtful; see the notes after them.", "structure": {"cell": {"a": 6.858, "c": 7.447}, "sites": [["Rb", "1a", 0, 0, 0], ["Ag", "1d", "1/3", "2/3", 0.5], ["Mn", "1f", "2/3", "1/3", 0.5], ["Br", "6l", 0.3774, 0.0034, 0.7081]], "relaxed_in": "r²SCAN+U+rVV10 (U = 1.7 eV on Mn)", "starting_structure": "a calculated one from the Alexandria database"}, "values": {"refractive_index_at_long_wavelengths": 2.74, "electronic_permittivity": 7.53, "refractive_index_at_589_nm": 1.88, "refractive_index_at_589_nm_by_polarisation": {"across c": 1.94, "along c": 1.83}, "birefringence_at_long_wavelengths": 0.631, "birefringence_at_589_nm": 0.11, "abbe_number": null, "onset_of_direct_absorption_at_1_per_μm_eV": 0.69, "onset_above_band_gap_eV": 0.18, "onset_of_direct_absorption_at_10_per_μm_eV": 0.79, "direct_absorption_at_589_nm_per_μm": 15, "efficiency_of_an_ideal_solar_cell_0.5_μm_thick_by_direct_absorption_percent": 12.9}, "ground_state": {"method": "r²SCAN+U+rVV10", "program": "dft", "energy_above_hull_meV_per_atom": 109, "magnetic_order": "ferrimagnetic", "kind_of_order_is_decided_in_this_method": false}, "notes_on_the_results": {"notes": ["Every transition is moved up by 0.49 eV, which makes the least direct gap 0.67 eV, as in HSE06. The band gap in HSE06 is 0.51 eV, and without phonons nothing is absorbed between the two.", "The transition across r²SCAN+U+rVV10's least direct gap, at a point near k = (0.34, 0.33, 0.01), is weak: its Kane energy 2|p|²/m is 0.01 eV, as a mean over polarisations (0.02 across c and 0.00 along c). No transition at that point up to 3.0 eV higher has a mean Kane energy of 1 eV.", "The polarisations' onsets lie close together: their spread, from where one reaches 1 per μm to where all do, is 0.04 eV.", "Up to 8 eV, the mean ε₂, smoothed by 0.1 eV, has peaks of 7.3 at 0.9 eV, 7.3 at 1.6 eV, 5.0 at 2.4 eV and 0.43 at 4.8 eV.", "Light of 589 nm lies above the direct gap, so the index there is the real part of a complex one, which we haven't tested and which can change fast with the wavelength. The mean index doesn't rise from 656 nm to 486, where it is 2.48 and 1.60, so it has no Abbe number.", "Sunlight (AM1.5G) offers 66.5 mA/cm² above the band gap of 0.51 eV, of which a film 500 nm thick on a mirror, with no reflection at its front, absorbs 56.7 by direct transitions. With only the radiative loss of a perfect absorber with that gap, a film's efficiency would be 12.9%. That is as uncertain as the absorption near the edge.", "The shift exceeds the gap that it corrects, so the strength of the absorption near the edge is uncertain. Where that absorption is strong, the index is uncertain too, even at long wavelengths. In a magnet one shift for all transitions is crude, and those within an ion's own shell, which colour many such crystals, are missing.", "The remaining notes are on the crystal's structure and ground state.", "The magnetic order is undecided, since the lowest states are too close to rank with confidence.", "The crystal has moments on Ag, which has no U, and in our tests on such compounds so narrow a gap in r²SCAN+U+rVV10 was typically a seventh of HSE06's."]}, "run_times": {"this_property": ["HSE06 single point with band energies, 3 runs (9 atoms, 3×3×3 k-mesh, spin-polarised): from 62 s (bands at 6 k-points) to 71 s (bands at 5 k-points) on 16 vCPUs, summing to 3.3 min.", "PBEsol+U single point, 6 runs (9 atoms, 12 k-points, spin-polarised): 12 to 15 s each on 4 vCPUs (Intel Xeon), summing to 85 s.", "PBEsol+U search for the lowest filling of the orbitals (9 atoms, 12 k-points, spin-polarised, light settings): 10 s on 4 vCPUs (Intel Xeon).", "r²SCAN+U+rVV10 single point with independent-particle optics (9 atoms, 150 k-points, 75-point k-mesh for the optics, 102 bands, k·p interpolation between the k-points, spin-polarised): 3.1 min on 4 vCPUs (Intel Xeon).", "r²SCAN+U+rVV10 single point with independent-particle optics (9 atoms, 150 k-points, 1 k-point for the optics, 18 empty bands, spin-polarised): 33 s on 16 vCPUs (Intel Xeon).", "Together these used 81 vCPU-minutes."]}}